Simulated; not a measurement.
{"formula": "Ba5Nb2O10", "space_group": "Cmc2_1", "property": "electronic permittivity and Born charges", "method": {"name": "HSE06 perturbation theory, with the ions held, on the structure from r²SCAN", "program": "dft", "known_error": "In our tests of HSE06 on 19 crystals without moments, the electronic permittivity was typically 2% from the measured one, and at worst 35% too low."}, "notes": ["The indices and the reflectance, at normal incidence, hold well below the gap and above the vibrations, and the polarisability is by Clausius and Mossotti's relation. A single permittivity is a mean over directions, and the single index and the reflectance follow from the mean electronic permittivity. The principal indices are listed lowest first, and the birefringence is their spread.", "Tensors have x along a and y in the plane of a and b, and a Born tensor is that of the atom at its site's listed position, with a row for each direction of the field. An element's sites are numbered in the structure's order.", "The remaining notes are on the crystal's structure and ground state.", "In a wide-gap oxide of Ti, V, Nb, Ta, Mo or W, the gap in r²SCAN is typically 0 to 15% below the measured edge of absorption, by our tests."], "caution": "Some of these results are doubtful; see the notes after them.", "values": {"electronic_permittivity": 3.85, "refractive_index": 1.96, "principal_refractive_indices": [1.94, 1.952, 1.994], "birefringence": 0.054, "reflectance_below_the_gap": 0.106, "electronic_polarisability_Å3_per_formula_unit": 33.9, "electronic_permittivity_tensor": [[3.76, 0, 0], [0, 3.81, 0], [0, 0, 3.98]], "born_charges_e": [{"site": "Ba1", "mean": 2.72, "tensor": [[2.58, 0, 0], [0, 2.82, 0.19], [0, 0.27, 2.76]]}, {"site": "Ba2", "mean": 2.72, "tensor": [[2.66, 0, 0], [0, 2.71, 0.14], [0, 0.26, 2.78]]}, {"site": "Ba3", "mean": 2.99, "tensor": [[2.37, 0, 0], [0, 2.91, 0.06], [0, 0.25, 3.67]]}, {"site": "Ba4", "mean": 2.71, "tensor": [[3.0, 0, 0], [0, 2.93, 0.36], [0, 0.16, 2.21]]}, {"site": "Ba5", "mean": 2.99, "tensor": [[2.78, 0, 0], [0, 2.45, -0.1], [0, 0.18, 3.74]]}, {"site": "Nb1", "mean": 5.32, "tensor": [[5.27, 0, 0], [0, 4.88, 0.27], [0, 0.41, 5.81]]}, {"site": "Nb2", "mean": 5.37, "tensor": [[4.93, 0, 0], [0, 5.26, 0.23], [0, 0.29, 5.9]]}, {"site": "O1", "mean": -2.6, "tensor": [[-2.05, 0, 0], [0, -2.49, -0.06], [0, -0.11, -3.26]]}, {"site": "O2", "mean": -2.43, "tensor": [[-1.59, 0, 0], [0, -2.93, -0.16], [0, -0.26, -2.79]]}, {"site": "O3", "mean": -2.38, "tensor": [[-1.49, 0, 0], [0, -3.01, 1.18], [0, 1.03, -2.64]]}, {"site": "O4", "mean": -2.56, "tensor": [[-1.57, 0, 0], [0, -3.7, 0.96], [0, 1.02, -2.4]]}, {"site": "O5", "mean": -2.48, "tensor": [[-2.62, -0.52, -0.05], [-0.53, -1.88, -0.1], [-0.11, -0.1, -2.93]]}, {"site": "O6", "mean": -2.51, "tensor": [[-2.91, 0.9, 0.88], [0.79, -2.2, -0.48], [0.88, -0.6, -2.41]]}, {"site": "O7", "mean": -2.44, "tensor": [[-2.92, 0.56, -1.0], [0.59, -1.84, 0.63], [-0.97, 0.54, -2.56]]}]}, "structure": {"cell": {"a": 6.045, "b": 10.603, "c": 18.197}, "sites": [["Ba", "4a", 0, 0.0038, 0], ["Ba", "4a", 0, 0.0047, 0.2302], ["Ba", "4a", 0, 0.3111, 0.3874], ["Ba", "4a", 0, 0.3245, 0.6139], ["Ba", "4a", 0, 0.3477, 0.8425], ["Nb", "4a", 0, 0.3356, 0.0355], ["Nb", "4a", 0, 0.3407, 0.1967], ["O", "4a", 0, 0.071, 0.366], ["O", "4a", 0, 0.193, 0.1272], ["O", "4a", 0, 0.4769, 0.9734], ["O", "4a", 0, 0.4874, 0.7332], ["O", "8b", 0.2218, 0.407, 0.1109], ["O", "8b", 0.2289, 0.2373, 0.9904], ["O", "8b", 0.2398, 0.2847, 0.2549]], "relaxed_in": "r²SCAN", "starting_structure": "a calculated one from the Alexandria database"}, "ground_state": {"method": "r²SCAN", "program": "dft", "energy_above_hull_meV_per_atom": 17, "magnetic_order": "none"}, "notes_on_the_results": {"notes": ["The structure's stability wasn't tested in HSE06. In r²SCAN a vibration at Γ is imaginary, at 77i cm⁻¹."]}, "run_times": {"this_property": ["HSE06 single point (34 atoms, 9 k-points): 43 s on 16 vCPUs (Intel Xeon).", "HSE06 DFPT permittivity and Born charges with their ground state (34 atoms, 9 k-points, further k-points of its own for the field's response): 2.6 min on 32 vCPUs (Intel Xeon).", "Together these used 95 vCPU-minutes."]}}